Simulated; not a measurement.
{"formula": "FrAsTeO6", "space_group": "P312", "property": "electric field gradients and quadrupole couplings", "method": {"name": "r²SCAN", "program": "dft", "known_error": "In our tests on 74 crystals, 83 quadrupole couplings of various elements lay typically 10% from the measured ones, and within 25% four times in five, though small ones can be far off."}, "notes": ["The gradients are for atoms at rest. Vzz is the tensor's principal value of largest size. A coupling is the size of eQVzz/h, for the isotope's tabulated quadrupole moment Q (Stone, IAEA, INDC(NDS)-0833, 2021).", "Spin–orbit coupling is left out, which can move the gradients at and beside Te. In our tests it moved some heavy elements' by next to nothing, and Bi's in Bi₂Se₃ by over half.", "We haven't compared a gradient at Fr with measurement, so the known error doesn't cover it.", "The remaining notes are on the crystal's structure and ground state.", "Nearly all the compounds of Fr from which the hull is built are copies of like elements' compounds, so a missing competing phase is likelier than usual.", "The gap in r²SCAN is typically 20 to 30% too narrow, by our tests."], "caution": "Some of these results are doubtful; see the notes after them.", "values": {"sites": {"Fr": {"Vzz_1e21_V_per_m2": -43.6, "asymmetry": 0.0}, "As": {"Vzz_1e21_V_per_m2": 1.0, "asymmetry": 0.0, "Vzz_axis": "along c", "isotope": "75As", "quadrupole_coupling_size_MHz": 7.54, "highest_NQR_line_MHz": 3.77}, "Te": {"Vzz_1e21_V_per_m2": 3.98, "asymmetry": 0.0}, "O": {"Vzz_1e21_V_per_m2": 11.8, "asymmetry": 0.96, "isotope": "17O", "quadrupole_coupling_size_MHz": 7.29, "highest_NQR_line_MHz": 1.94}}}, "structure": {"cell": {"a": 5.03, "c": 7.059}, "sites": [["Fr", "1a", 0, 0, 0], ["As", "1d", "1/3", "2/3", 0.5], ["Te", "1f", "2/3", "1/3", 0.5], ["O", "6l", 0.0131, 0.3903, 0.6512]], "relaxed_in": "r²SCAN", "starting_structure": "a guess, made by putting other elements into another crystal's structure, with its cell estimated from like compounds, by learned potentials and a fit to DFT's volumes"}, "ground_state": {"method": "r²SCAN", "program": "dft", "energy_above_hull_meV_per_atom": 0, "magnetic_order": "none"}, "notes_on_the_results": {"notes": ["By Löwdin's projections, As's p orbital along the axis of Vzz holds 0.65 electrons, and the two across it 0.67 each on average. These counts move charge from anions to cations, so they compare only between sites with like neighbours, and to about 0.03 electron. In our tests an imbalance of under 0.2 electron followed the gradient poorly.", "Where the asymmetry is near 1, Vzz's sign and axis say little."]}, "run_times": {"this_property": ["r²SCAN single point with electric field gradients (9 atoms, 294 k-points): 22 s on 4 vCPUs (Intel Xeon).", "r²SCAN single point (9 atoms, 294 k-points): 28 s on 4 vCPUs (Intel Xeon).", "Together these used 3.3 vCPU-minutes."]}}